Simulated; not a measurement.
{"material": "amorphous Zn₆₁Sn₃₉ oxide", "family": "amorphous oxide semiconductors", "design": {"base": "Zn", "second": "Sn", "second_percent": 39, "third": null, "third_percent": 0, "fourth": null, "fourth_percent": 0}, "nominal_atomic_percent": {"O": 58.16, "Sn": 16.32, "Zn": 25.52}, "method": "One cell of this glass, which learned potentials quenched from the melt and DFT then relaxed. One cell's values scatter about the glass's. Springs kept the hot anions from pairing. So fast a quench leaves more disorder than a real glass has, and the composition may really crystallise or unmix. VASP then calculated the cells in r²SCAN+rVV10 at one k-point, without spin. A cell counts as relaxed if no force is over 0.15 eV/Å. A learned potential proposes how the ions follow a strain or a field, and directions in which it slides are pinned. That can leave one cell's modulus a fifth too high. The moduli are Voigt's averages, an upper bound. Neighbours are counted within 1.32 times the cation's usual distance to its three nearest anions, and their means are over the cations. The mean bond length averages each kind of bond's median. The formation energy is from the elements' crystals and molecules, whose runs had their own cutoff and k-meshes, with no correction. The electrons' responses are plain r²SCAN's. The spectrum is of independent electrons on a finer mesh, with the empty bands raised by HSE06's shift. Tauc's line is fitted where α is 30,000 to 200,000 per cm, and no gap is given where it ends well below the cells' lowest transitions. The index is at 633 nm, from ε∞ in a finite field, with that spectrum's dispersion.", "check_against_measurements": {"summary": "Against measurements on dense films and bulk glasses of oxides and oxynitrides, this method's mean error, and its root-mean-square error in a change, were: density 1% low and 5% (45 cases); Young's modulus 18% low and 21% (29 cases); index 1% high and 3% (34 cases); dielectric constant κ 3% low and 37% (76 cases); Tauc gap 13% low and 23% (31 cases, and 1 with no value). Over amorphous materials of all sorts, they were 1% high and 2% for 50 bond lengths, and 1% high and 13% for 53 coordination numbers. No formation energy or thermal conductivity was compared.", "properties": {"density": {"bar": "met", "least_change_taken_as_resolved": "12%"}, "Young's modulus": {"bar": "missed, with an error in a change of 21% (23% among films), against a bar of 11% and 64% for predicting no change", "least_change_taken_as_resolved": "26%"}, "refractive index": {"bar": "missed, with an error in a change of 4.1% among films, against a bar of 3.5% and 19% for predicting no change", "least_change_taken_as_resolved": "7%"}, "dielectric constant κ": {"bar": "missed, with an error in a change of 37% (45% among films), against a bar of 15% and 90% for predicting no change", "least_change_taken_as_resolved": "57%"}, "mean bond length": {"bar": "missed, with an error in a change of 2.7% among films, against a bar of 2% and 22% for predicting no change", "least_change_taken_as_resolved": "4%"}, "mean coordination number": {"bar": "missed, with an error in a change of 13% (15% among films), against a bar of 10% and 69% for predicting no change", "least_change_taken_as_resolved": "17%"}}}, "atoms_in_the_cell": {"O": 57, "Sn": 16, "Zn": 25}, "density_g_per_cm3": 6.064, "youngs_modulus_gpa": 110.171, "mean_coordination": 4.829, "mean_bond_length_angstrom": 2.02, "formation_energy_ev_per_atom": -1.654, "bulk_modulus_gpa": 93.224, "shear_modulus_gpa": 42.275, "failures": [], "structure_from_the_learned_potential": {"cubic_cell_side_angstrom": 10.718, "positions_angstrom": {"O": [[3.709, 1.095, 0.069], [5.6, 7.2, 6.173], [4.362, 9.024, 0.575], [6.004, 2.56, 2.523], [0.541, 2.6, 3.377], [1.283, 0.877, 0.931], [6.525, 8.182, 8.575], [9.105, 1.485, 8.144], [4.831, 7.76, 3.187], [0.753, 3.954, 0.609], [0.49, 8.271, 7.868], [6.075, 10.312, 6.754], [2.444, 9.839, 9.275], [7.571, 5.842, 4.142], [6.98, 5.546, 9.541], [3.428, 9.688, 5.641], [7.033, 8.212, 0.644], [10.428, 2.733, 5.974], [9.087, 1.556, 0.741], [7.597, 8.594, 4.459], [2.272, 7.515, 5.328], [9.597, 3.954, 9.259], [1.381, 6.444, 2.624], [10.203, 5.483, 4.736], [8.215, 2.957, 3.693], [10.588, 8.342, 4.316], [4.754, 4.912, 7.551], [3.505, 3.436, 9.588], [6.354, 2.477, 7.98], [2.203, 9.477, 2.562], [9.275, 7.603, 1.888], [4.382, 6.168, 10.432], [8.529, 9.72, 7.359], [0.925, 0.123, 6.409], [9.303, 9.752, 10.012], [5.358, 4.491, 4.418], [6.12, 5.642, 1.633], [10.079, 10.044, 2.339], [1.675, 5.92, 9.128], [8.567, 4.72, 1.457], [5.985, 2.039, 5.495], [8.541, 0.56, 4.949], [1.808, 3.66, 7.033], [2.357, 4.392, 4.202], [5.456, 0.046, 4.01], [3.728, 7.575, 8.242], [1.004, 1.825, 9.179], [8.572, 7.211, 6.987], [3.318, 1.887, 4.713], [7.247, 10.652, 2.075], [3.861, 1.217, 7.635], [6.095, 2.984, 10.538], [7.689, 4.365, 6.843], [6.361, 0.363, 9.661], [1.3, 8.399, 0.349], [3.299, 3.59, 1.605], [9.444, 6.837, 9.988]], "Sn": [[0.613, 8.218, 2.301], [2.657, 10.086, 0.602], [4.501, 0.598, 5.767], [7.078, 8.515, 6.455], [5.899, 3.841, 6.301], [5.391, 6.489, 8.705], [7.84, 6.33, 0.486], [7.02, 1.312, 3.859], [7.359, 0.636, 7.908], [7.035, 4.345, 2.878], [8.586, 9.445, 1.131], [4.857, 1.896, 9.31], [1.627, 2.815, 5.218], [1.978, 7.877, 9.192], [2.163, 2.529, 0.122], [9.341, 8.249, 8.555]], "Zn": [[2.865, 4.673, 8.203], [4.688, 7.226, 1.304], [10.104, 0.897, 9.83], [4.78, 4.367, 0.428], [0.068, 5.364, 9.892], [1.362, 6.04, 4.612], [9.276, 9.718, 4.249], [6.147, 9.196, 3.157], [3.258, 8.701, 3.935], [10.625, 1.206, 2.259], [9.898, 0.887, 6.35], [9.843, 3.627, 4.306], [9.577, 3.382, 0.488], [1.636, 4.539, 2.305], [8.795, 5.588, 6.014], [2.005, 0.522, 7.987], [0.084, 3.145, 7.916], [9.088, 6.99, 3.817], [7.713, 3.883, 8.786], [5.761, 9.257, 10.035], [4.057, 3.216, 3.392], [7.022, 1.629, 0.827], [5.69, 6.48, 4.357], [1.079, 8.97, 5.941], [3.81, 7.948, 6.406]]}}, "structure_relaxed_by_dft": {"cubic_cell_side_angstrom": 10.678, "positions_angstrom": {"O": [[3.734, 1.107, 0.118], [5.592, 7.159, 6.167], [4.34, 8.979, 0.564], [5.995, 2.506, 2.465], [0.45, 2.37, 3.497], [1.31, 0.897, 0.98], [6.592, 8.125, 8.542], [9.023, 1.51, 8.141], [4.802, 7.689, 3.172], [0.772, 3.996, 0.657], [0.52, 8.408, 7.785], [6.026, 10.215, 6.722], [2.395, 9.887, 9.246], [7.505, 5.786, 4.143], [6.967, 5.513, 9.505], [3.304, 9.653, 5.625], [6.991, 8.149, 0.662], [10.272, 2.95, 6.005], [9.053, 1.541, 0.747], [7.612, 8.536, 4.405], [2.288, 7.432, 5.369], [9.563, 3.974, 9.267], [1.551, 6.509, 2.668], [10.142, 5.529, 4.624], [8.172, 2.942, 3.72], [10.634, 8.387, 4.325], [4.709, 4.898, 7.508], [3.488, 3.422, 9.561], [6.309, 2.43, 7.921], [2.213, 9.468, 2.559], [9.263, 7.533, 1.884], [4.355, 6.132, 10.358], [8.517, 9.695, 7.296], [0.963, 0.464, 6.25], [9.262, 9.708, 9.951], [5.287, 4.436, 4.398], [6.083, 5.598, 1.616], [10.034, 9.961, 2.302], [1.634, 5.952, 8.95], [8.537, 4.687, 1.475], [5.962, 2.002, 5.453], [8.468, 0.537, 4.959], [1.877, 3.429, 7.057], [2.197, 4.249, 4.218], [5.44, 10.653, 4.006], [3.791, 7.671, 8.264], [0.97, 1.855, 9.213], [8.608, 7.168, 6.902], [3.305, 1.831, 4.692], [7.225, 10.578, 2.065], [3.872, 1.178, 7.612], [6.121, 2.988, 10.448], [7.603, 4.388, 6.866], [6.343, 0.339, 9.637], [1.31, 8.356, 0.335], [3.316, 3.612, 1.619], [9.427, 6.837, 9.945]], "Sn": [[0.629, 8.2, 2.297], [2.66, 10.068, 0.613], [4.475, 0.555, 5.733], [7.09, 8.459, 6.398], [5.857, 3.794, 6.276], [5.395, 6.459, 8.647], [7.822, 6.284, 0.482], [6.981, 1.279, 3.819], [7.307, 0.598, 7.867], [6.984, 4.298, 2.871], [8.548, 9.375, 1.103], [4.836, 1.881, 9.278], [1.535, 2.578, 5.262], [1.986, 7.911, 9.119], [2.169, 2.541, 0.171], [9.328, 8.218, 8.481]], "Zn": [[2.833, 4.635, 8.137], [4.653, 7.171, 1.284], [10.047, 0.883, 9.784], [4.798, 4.354, 0.415], [0.104, 5.381, 9.887], [1.37, 5.968, 4.673], [9.284, 9.706, 4.247], [6.123, 9.113, 3.095], [3.209, 8.563, 3.909], [10.532, 1.154, 2.228], [9.774, 1.079, 6.299], [9.847, 3.667, 4.185], [9.568, 3.368, 0.512], [1.717, 4.642, 2.291], [8.784, 5.482, 5.969], [1.985, 0.649, 7.964], [0.08, 3.191, 7.923], [9.003, 6.997, 3.813], [7.672, 3.81, 8.792], [5.727, 9.189, 9.97], [3.951, 3.207, 3.436], [6.994, 1.6, 0.803], [5.631, 6.413, 4.356], [1.167, 9.096, 5.874], [3.816, 7.931, 6.398]]}}, "run_times": ["melt and quench on the learned potential PET-MAD-S 1.6 (with VASP's single points, to correct its pressure), 6 runs (98 atoms): 2,472 to 4,086 s each on 16 vCPUs (AMD EPYC, Intel Xeon).", "r²SCAN+rVV10 relaxation in VASP, 6 runs (98 atoms): 671 to 2,351 s each on 16 vCPUs (AMD EPYC, Intel Xeon).", "r²SCAN response to a field in VASP, 4 runs (98 atoms): 1,391 to 4,835 s each on 16 vCPUs (AMD EPYC, Intel Xeon).", "r²SCAN+rVV10 force constants in VASP, 4 runs (98 atoms): 1,527 to 6,113 s each on 16 vCPUs (AMD EPYC).", "r²SCAN+rVV10 elastic constants in VASP, 6 runs (98 atoms): 2,674 to 4,249 s each on 16 vCPUs (AMD EPYC, Intel Xeon).", "HSE06 levels in VASP, 4 runs (98 atoms): 234 to 371 s each on 16 vCPUs (AMD EPYC, Intel Xeon).", "r²SCAN optical spectrum in VASP, 4 runs (98 atoms): 1,458 to 1,722 s each on 16 vCPUs (AMD EPYC, Intel Xeon)."]}